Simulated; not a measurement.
{"formula": "Zn2(PO4)F", "space_group": "C2/c", "property": "band gap under pressure", "method": {"name": "r²SCAN, from cells of slightly less and more volume with the shape and atoms relaxed, at 0 K", "program": "dft", "known_error": "In our tests of r²SCAN on nine mostly stiff crystals without moments, the gap's dE/d ln V was on average 1.0 eV from the measured one and its dE/dP 7 meV per GPa, though a soft crystal's error per GPa can be many times that."}, "notes": ["The remaining notes are on the crystal's structure and ground state.", "The gap in r²SCAN is typically 20 to 30% too narrow, by our tests."], "values": {"gap_slope_with_pressure_meV_per_GPa": 35.3, "gap_slope_with_log_volume_eV": -4.65, "least_direct_gap_slope_with_log_volume_eV": -5.15, "hydrostatic_bulk_modulus_GPa": 132}, "structure": {"cell": {"a": 12.875, "b": 6.373, "c": 9.709, "beta": 118.26}, "sites": [["Zn", "8f", 0.0594, 0.2244, 0.0056], ["Zn", "8f", 0.1579, 0.394, 0.3592], ["P", "8f", 0.1742, 0.0986, 0.8066], ["O", "8f", 0.0792, 0.0437, 0.6401], ["O", "8f", 0.1321, 0.2898, 0.8649], ["O", "8f", 0.1925, 0.0834, 0.4201], ["O", "8f", 0.2094, 0.3489, 0.1946], ["F", "8f", 0.0174, 0.3892, 0.3956]], "relaxed_in": "r²SCAN", "starting_structure": "a guess, made by putting other elements into another crystal's structure, and relaxing or resizing it with learned potentials"}, "ground_state": {"method": "r²SCAN", "program": "dft", "energy_above_hull_meV_per_atom": 0, "band_gap_eV": 4.09, "magnetic_order": "none"}, "notes_on_the_results": {"notes": ["With 2% less and more volume (steps of 0.02 in ln V), and the shape and atoms relaxed, the pressure changes by +2.78 and −2.49 GPa, which is a bulk modulus of 132 GPa. Each 1% of volume changes a by 0.23%, b by 0.46% and c by 0.20%, and the angles too.", "The r²SCAN gap changes by +93 meV when squeezed and by −93 meV when stretched, so dE/d ln V is −4.65 eV and dE/dP is 35.3 meV per GPa.", "The least direct gap changes by +102 meV when squeezed and by −104 meV when stretched, so its dE/d ln V is −5.15 eV and its dE/dP is 39.1 meV per GPa."]}, "run_times": {"this_property": ["r²SCAN relaxation in a fixed cell, 9 runs (32 atoms, 120 k-points): from 21 s (2 steps) to 41 s (4 steps) on 16 vCPUs (AMD EPYC), summing to 5.1 min.", "r²SCAN single point with band energies, 3 runs (32 atoms, 30 k-points, bands at 48 k-points): 12 to 14 s each on 16 vCPUs (AMD EPYC), summing to 39 s.", "Together these used 93 vCPU-minutes."]}}